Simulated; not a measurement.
{"formula": "Hf2MoCo3", "space_group": "P6_3/mmc", "property": "orbital make-up of the electronic states", "method": {"name": "r²SCAN, with Löwdin's projections of the states", "program": "our DFT code", "known_error": "In our tests on 61 crystals, our DFT code and VASP agreed within 0.05 eV on a centre and 1 point on a share nine times in ten, but another choice of orbitals often changes a share by 10 to 60% of itself, and typically moves a centre by 0.1 eV, or by 0.3 for an early metal's d and 0.7 for a metal's p."}, "notes": ["Our DFT code projects the states on free atoms' orbitals, made orthogonal by Löwdin's method, and our own script averages over energy, so counts and shares are approximate.", "A shell's centre is the mean energy of the middle 80% of its filled states, over all its element's atoms, and its marks are the means around their 10% and 90% points. Its count includes its share of the bonds, so a formally empty shell has one too.", "Energies are from the Fermi level, and states are counted down to −12 eV, or −17 for Hf 5d and Mo 4d. A shell may have gaps between its marks, so its centre is a mean and needn't be a level. Weight in a distant band can pull a mark far out, and the centre too.", "Densities of states are of both spins, and are converged to about 5%, except beside narrow peaks and in dips. Those at the Fermi level are averaged over about 0.1 eV, so beside a steep edge they take in its tail.", "The rest of the states lies in shells that aren't named, such as most elements' outer s, or in no orbital, as between the atoms. Most metals' empty p shells aren't projected on, so their neighbours' counts and shares take in part of that weight.", "These states are calculated without spin–orbit coupling, which would split Hf 5d.", "The remaining notes are on the crystal's structure and ground state.", "r²SCAN puts the magnetic metals Cr, Fe and Co too low in energy beside many of their compounds, so one that has been made can seem unstable, most of all where that element is among its competing phases.", "r²SCAN can give a metal moments that are too large, or that the real one lacks, and can choose the wrong order."], "caution": "The crystal's structure or ground state is in some doubt; see the notes after the results.", "structure": {"cell": {"a": 5.033, "c": 8.07}, "sites": [["Hf", "4f", "1/3", "2/3", 0.0609], ["Mo", "2a", 0, 0, 0], ["Co", "6h", 0.8272, 0.6544, 0.25]], "relaxed_in": "r²SCAN", "starting_structure": "a calculated one, made by putting other elements into a structure from the Materials Project or the Crystallography Open Database and relaxing it with the learned potential PET-OMat"}, "values": {"filled_shells": {"Hf 5d": {"electrons_per_atom": 3.1, "centre_eV": -2.41, "lower_mark_eV": -4.7, "upper_mark_eV": -0.5}, "Mo 4d": {"electrons_per_atom": 5.5, "centre_eV": -2.52, "lower_mark_eV": -4.6, "upper_mark_eV": -0.6}, "Co 3d": {"electrons_per_atom": 7.7, "centre_eV": -2.41, "lower_mark_eV": -4.0, "upper_mark_eV": -0.7}}, "states_at_the_fermi_level_per_eV_per_atom": 0.58, "mean_states_per_eV_per_atom_in_ranges_from_the_fermi_level": {"−1.5 to 0 eV": 1.12, "−0.3 to 0 eV": 0.72, "0 to 0.3 eV": 0.79, "0 to 1.5 eV": 0.94}, "shares_at_the_fermi_level_percent": {"Co 3d": 46, "Hf 5d": 27, "Mo 4d": 17, "the rest": 10}, "states_at_the_fermi_level_per_eV_per_atom_of_its_element": {"Hf 5d": 0.47, "Mo 4d": 0.58, "Co 3d": 0.53}}, "ground_state": {"method": "r²SCAN", "program": "our DFT code", "energy_above_hull_meV_per_atom": 95, "magnetic_order": "antiferromagnetic"}, "notes_on_the_results": {"notes": ["Within 1.5 eV of the Fermi level the density of states, per eV and atom and averaged over about 0.1 eV, is highest (1.64) at −0.95 eV. Within 1.5 eV of the Fermi level it is lowest (0.57) at −0.05 eV.", "The remaining notes are on the crystal's structure and ground state.", "In its magnetic order, a distortion strains the crystal by up to 1.3% and shifts atoms by up to 0.04 Å, which is averaged out in the structure that is given."]}, "run_times": {"this_property": ["Our DFT code, r²SCAN single point with density of states (24 atoms, 140 k-points, 832-point k-mesh for the density of states, spin-polarised): 4.8 min on 16 vCPUs (AMD EPYC)."]}}